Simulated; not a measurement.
{"material": "Ni(001) on LiTaO₃(10−10) (lithium niobate structure)", "family": "metal films on oxides and halides", "design": {"metal": "Ni(001)", "substrate": "LiTaO3(10-10)"}, "interface": "Ni(001) on LiTaO₃(10−10) (lithium niobate structure)", "metal_structure": "fcc", "model": "A clean film on a clean face, at 0 K. It is strained to a common cell with at least six of its atoms to a layer, and never to a smaller one or a multiple of that, even where the two lattices match, so it usually meets the face at many different sites. The work of adhesion is the work to part them, or twice the metal's surface energy if that is less. The contact angle follows from it by the Young–Dupré equation.", "method": "r²SCAN+rVV10 with PAW at 450 eV, in the DFT code. The learned potential PET-MAD searched for the face's reconstruction and the film's placing, and DFT relaxed the lowest that it found, with the ceramic's lower half held and the film's outer layers rigid. There is no dipole correction. Each material's crystal and surface energy, and an insulator's band edges, were calculated once beforehand, and aren't among this design's timed runs.", "check_against_measurements": {"summary": "The work of adhesion was compared with published wetting, mostly read at second hand (Harding 1970, Ogino 1973, Li 1992, Gladkikh 2015, and others). Nearly all is of liquid drops, whose works were divided by 0.78, the median ratio of the liquids' measured tensions to the calculated surface energies. On 46 pairs, changes were 0.73 J/m² off, against 0.84 for predicting none, but changes of substrate alone were no better than predicting none, and Fe, Co and Ni on silica came out about 1 J/m² too low. So the least change is supported only for a change of metal. A single contact angle, fitted to all pairs, does better, at 0.60. Pairs that reacted in the laboratory were left out, though some are allowed here, such as Ti on MgO. The angle was not scored, and the height and the barrier are unchecked. Three pairs that were found later, on Y₂O₃ and BaTiO₃, were missed by 0.4 to 0.6 J/m², and leave those figures nearly as they are. Only 16 of the listed crystals were compared, so the rest are unchecked, as are films of Sb, Bi and compounds.", "properties": {"work of adhesion": {"bar": "missed, with an error in a change of 0.73 J/m² where at most 0.45 was allowed, and 73% of signs right where 80% were needed", "least_change_taken_as_resolved": "0.8 J/m²"}}, "failed": {"a work of adhesion's change between two substrates": "an error in a change of 0.68 J/m², against a bar of 0.45 and 0.60 for predicting no change"}}, "warnings": ["The pair was screened for reactions by a potential with no spin, which can miss this metal's.", "There is no Hubbard U, and no spin unless the metal is a magnet, so electrons that pass to the oxide's cations are poorly described."], "work_of_adhesion_J_per_m2": 1.5, "work_to_part_J_per_m2": 1.5, "work_to_part_before_sides_relax_J_per_m2": 2.39, "work_to_part_by_PET_MAD_J_per_m2": 1.19, "contact_angle_degrees": 119, "metal_surface_energy_J_per_m2": 2.91, "ceramic_surface_energy_mean_of_both_faces_J_per_m2": 1.66, "first_layer_above_highest_ceramic_atom_angstrom": 1.85, "first_layer_to_nearest_ceramic_atom": {"Ni–O": {"least_angstrom": 1.89, "mean_angstrom": 2.51}, "Ni–Li": {"least_angstrom": 2.51, "mean_angstrom": 3.19}, "Ni–Ta": {"least_angstrom": 2.44, "mean_angstrom": 3.15}}, "in_the_top_angstrom_of_a_cell_of_the_bare_face": "4 O and 2 Li", "area_angstrom2": 70.4, "film_principal_strains": [0.0435, -0.0642], "angle_as_laid_between_film_shortest_in_plane_bond_and_face_shortest_repeat_degrees": 0.0, "k_mesh": [5, 2, 1], "electron_barrier_with_HSE06_edges_eV": 1.61, "ceramic_HSE06_gap_on_its_mesh_eV": 5.48, "barrier_range_over_the_middle_atoms_eV": 1.28, "barrier_definition": "The bulk's HSE06 conduction edge, lined up on the electrostatic potential at the slab's middle atoms, less the slab's r²SCAN+rVV10 Fermi level. The range is the span of those atoms' line-ups. That span is between single sites of a thin, relaxed slab, and isn't the mean's error. In 173 test designs the innermost atoms alone moved the mean by at most about 0.25 eV.", "bulk_HSE06_and_r2SCAN_edges_seconds_on_16_CPUs": 25, "crystals": ["LiTaO₃ is indexed in R3c, with a = 5.116 Å, c = 13.763 Å, as DFT relaxed it. It started from the Crystallography Open Database's entry 2101846, which PET-MAD relaxed first."], "structure_relaxed_by_PET_MAD": {"cell_angstrom": [[-1.782, 4.795, 0.0], [-12.901, -4.795, 0.0], [0.0, 0.0, 26.675]], "elements": ["O", "O", "O", "O", "Li", "Li", "Ta", "Ta", "O", "O", "O", "O", "O", "O", "Li", "Li", "Ta", "Ta", "O", "O", "O", "O", "O", "O", "Li", "Li", "Ta", "Ta", "O", "O", "O", "O", "O", "O", "Li", "Li", "Ta", "Ta", "O", "O", "O", "O", "O", "O", "Li", "Li", "Ta", "Ta", "O", "O", "O", "O", "O", "O", "Li", "Li", "Ta", "Ta", "O", "O", "Ni", "Ni", "Ni", "Ni", "Ni", "Ni", "Ni", "Ni", "Ni", "Ni", "Ni", "Ni", "Ni", "Ni", "Ni", "Ni", "Ni", "Ni", "Ni", "Ni", "Ni", "Ni", "Ni", "Ni", "Ni", "Ni", "Ni", "Ni", "Ni", "Ni", "Ni", "Ni", "Ni", "Ni", "Ni", "Ni", "Ni", "Ni", "Ni", "Ni", "Ni", "Ni", "Ni", "Ni", "Ni", "Ni", "Ni", "Ni"], "positions_angstrom": [[-14.288, -0.324, 5.5], [-6.363, -1.895, 5.5], [-5.072, 1.772, 6.428], [-10.917, -2.257, 6.429], [-4.537, -1.643, 6.149], [-12.741, 0.679, 6.149], [-8.908, 1.935, 6.781], [-0.813, -0.092, 6.781], [-9.426, 0.166, 6.499], [-2.361, 0.91, 6.499], [-8.408, -1.944, 7.792], [-2.968, 3.173, 7.793], [-12.737, -3.861, 8.012], [-7.499, 1.798, 8.012], [-1.18, 2.362, 8.211], [-7.583, -0.162, 8.21], [-3.961, 1.321, 7.727], [-10.369, -1.19, 7.727], [-4.291, -0.567, 7.999], [-11.852, 0.025, 8.0], [-5.011, 1.967, 9.244], [-10.742, -2.364, 9.244], [-9.138, 0.026, 9.415], [-2.234, 1.204, 9.415], [-8.635, -3.21, 9.463], [-2.185, -0.812, 9.463], [-13.212, 0.546, 9.463], [-4.98, -1.851, 9.463], [-13.529, -1.327, 9.662], [-6.443, -0.639, 9.662], [-12.708, -3.658, 10.791], [-7.345, 1.655, 10.794], [-3.994, -0.858, 10.876], [-11.778, 0.432, 10.819], [-5.086, 0.792, 10.772], [-11.618, -1.529, 10.709], [-8.054, -0.222, 10.884], [-1.594, 2.105, 10.894], [-8.384, -2.122, 11.092], [-3.109, 3.281, 11.136], [-9.318, 0.358, 12.244], [-2.146, 0.811, 12.241], [-13.66, -1.534, 12.459], [-6.665, -0.56, 12.505], [-1.79, 4.869, 12.54], [-6.426, -2.461, 12.562], [-4.504, 3.717, 12.515], [-9.199, -3.352, 12.424], [-5.064, 1.783, 12.509], [-10.866, -2.205, 12.398], [-4.111, -0.568, 13.827], [-11.866, 0.196, 13.667], [-8.534, -2.342, 13.87], [-3.315, 3.335, 13.93], [-8.494, -0.397, 13.8], [-1.948, 1.947, 13.76], [-12.192, -1.788, 13.643], [-5.785, 0.569, 13.737], [-12.978, -3.497, 14.033], [-7.457, 1.434, 14.074], [-25.711, -1.929, 15.833], [-23.355, -2.231, 15.749], [-21.182, -1.189, 15.993], [-18.964, -0.366, 15.764], [-16.796, 0.536, 16.045], [-27.361, -3.681, 15.852], [-26.65, 0.467, 15.581], [-24.308, 0.199, 16.086], [-22.09, 1.179, 15.903], [-19.853, 1.98, 16.017], [-17.733, 3.013, 15.786], [-28.252, -1.262, 16.032], [-26.933, -2.027, 17.779], [-24.777, -1.216, 17.806], [-22.645, -0.426, 17.667], [-20.486, 0.386, 17.662], [-18.348, 1.234, 17.663], [-16.206, 2.053, 17.673], [-26.038, -4.377, 17.693], [-23.944, -3.549, 17.682], [-21.777, -2.825, 17.663], [-19.615, -1.982, 17.654], [-17.457, -1.153, 17.664], [-15.282, -0.382, 17.663], [-25.424, -2.791, 19.442], [-23.274, -1.992, 19.442], [-21.124, -1.193, 19.442], [-18.974, -0.394, 19.442], [-16.823, 0.406, 19.442], [-27.574, -3.59, 19.442], [-26.315, -0.394, 19.442], [-24.165, 0.406, 19.442], [-22.015, 1.205, 19.442], [-19.865, 2.004, 19.442], [-17.715, 2.803, 19.442], [-28.465, -1.193, 19.442], [-26.945, -1.992, 21.175], [-24.794, -1.193, 21.175], [-22.644, -0.394, 21.175], [-20.494, 0.406, 21.175], [-18.344, 1.205, 21.175], [-16.194, 2.004, 21.175], [-26.053, -4.39, 21.175], [-23.903, -3.59, 21.175], [-21.753, -2.791, 21.175], [-19.603, -1.992, 21.175], [-17.453, -1.193, 21.175], [-15.303, -0.394, 21.175]]}, "structure_relaxed_by_DFT": {"cell_angstrom": [[-1.782, 4.795, 0.0], [-12.901, -4.795, 0.0], [0.0, 0.0, 26.675]], "elements": ["O", "O", "O", "O", "Li", "Li", "Ta", "Ta", "O", "O", "O", "O", "O", "O", "Li", "Li", "Ta", "Ta", "O", "O", "O", "O", "O", "O", "Li", "Li", "Ta", "Ta", "O", "O", "O", "O", "O", "O", "Li", "Li", "Ta", "Ta", "O", "O", "O", "O", "O", "O", "Li", "Li", "Ta", "Ta", "O", "O", "O", "O", "O", "O", "Li", "Li", "Ta", "Ta", "O", "O", "Ni", "Ni", "Ni", "Ni", "Ni", "Ni", "Ni", "Ni", "Ni", "Ni", "Ni", "Ni", "Ni", "Ni", "Ni", "Ni", "Ni", "Ni", "Ni", "Ni", "Ni", "Ni", "Ni", "Ni", "Ni", "Ni", "Ni", "Ni", "Ni", "Ni", "Ni", "Ni", "Ni", "Ni", "Ni", "Ni", "Ni", "Ni", "Ni", "Ni", "Ni", "Ni", "Ni", "Ni", "Ni", "Ni", "Ni", "Ni"], "positions_angstrom": [[-14.288, -0.324, 5.5], [-6.363, -1.895, 5.5], [-5.072, 1.772, 6.428], [-10.917, -2.257, 6.429], [-4.537, -1.643, 6.149], [-12.741, 0.679, 6.149], [-8.908, 1.935, 6.781], [-0.813, -0.092, 6.781], [-9.426, 0.166, 6.499], [-2.361, 0.91, 6.499], [-8.408, -1.944, 7.792], [-2.968, 3.173, 7.793], [-12.737, -3.861, 8.012], [-7.499, 1.798, 8.012], [-1.18, 2.362, 8.211], [-7.583, -0.162, 8.21], [-3.961, 1.321, 7.727], [-10.369, -1.19, 7.727], [-4.291, -0.567, 7.999], [-11.852, 0.025, 8.0], [-5.011, 1.967, 9.244], [-10.742, -2.364, 9.244], [-9.138, 0.026, 9.415], [-2.234, 1.204, 9.415], [-8.635, -3.21, 9.463], [-2.185, -0.812, 9.463], [-13.212, 0.546, 9.463], [-4.98, -1.851, 9.463], [-13.529, -1.327, 9.662], [-6.443, -0.639, 9.662], [-12.707, -3.648, 10.784], [-7.334, 1.648, 10.784], [-3.991, -0.85, 10.855], [-11.768, 0.432, 10.79], [-5.055, 0.8, 10.762], [-11.574, -1.506, 10.706], [-8.052, -0.236, 10.882], [-1.598, 2.12, 10.889], [-8.373, -2.132, 11.073], [-3.106, 3.3, 11.114], [-9.313, 0.351, 12.237], [-2.147, 0.821, 12.23], [-13.692, -1.535, 12.465], [-6.673, -0.573, 12.505], [-1.807, 4.863, 12.531], [-6.473, -2.475, 12.575], [-4.501, 3.729, 12.517], [-9.2, -3.355, 12.437], [-5.036, 1.792, 12.481], [-10.84, -2.188, 12.385], [-4.124, -0.573, 13.791], [-11.903, 0.194, 13.603], [-8.486, -2.352, 13.846], [-3.307, 3.364, 13.912], [-8.467, -0.412, 13.774], [-1.937, 1.976, 13.721], [-12.193, -1.819, 13.616], [-5.787, 0.59, 13.697], [-12.957, -3.512, 13.99], [-7.441, 1.44, 14.044], [-25.8, -1.708, 15.798], [-23.434, -2.158, 15.773], [-21.203, -1.2, 16.01], [-18.999, -0.38, 15.767], [-16.791, 0.488, 16.027], [-27.374, -3.59, 15.879], [-26.71, 0.619, 15.55], [-24.346, 0.236, 16.086], [-22.08, 1.131, 15.907], [-19.845, 1.937, 16.041], [-17.686, 2.912, 15.795], [-28.244, -1.203, 16.058], [-26.923, -2.059, 17.794], [-24.757, -1.254, 17.811], [-22.652, -0.43, 17.682], [-20.477, 0.35, 17.673], [-18.329, 1.193, 17.668], [-16.196, 2.024, 17.663], [-26.032, -4.393, 17.728], [-23.937, -3.578, 17.715], [-21.778, -2.834, 17.654], [-19.609, -2.009, 17.661], [-17.448, -1.186, 17.653], [-15.277, -0.395, 17.645], [-25.416, -2.815, 19.468], [-23.266, -2.016, 19.468], [-21.116, -1.216, 19.468], [-18.966, -0.417, 19.468], [-16.815, 0.382, 19.468], [-27.566, -3.614, 19.468], [-26.307, -0.417, 19.468], [-24.157, 0.382, 19.468], [-22.007, 1.181, 19.468], [-19.857, 1.98, 19.468], [-17.707, 2.78, 19.468], [-28.457, -1.216, 19.468], [-26.937, -2.016, 21.201], [-24.786, -1.216, 21.201], [-22.636, -0.417, 21.201], [-20.486, 0.382, 21.201], [-18.336, 1.181, 21.201], [-16.186, 1.98, 21.201], [-26.045, -4.413, 21.201], [-23.895, -3.614, 21.201], [-21.745, -2.815, 21.201], [-19.595, -2.016, 21.201], [-17.445, -1.216, 21.201], [-15.295, -0.417, 21.201]]}, "run_times": ["search of a film's placings with PET-MAD (108 atoms): 189 s on 16 vCPUs (AMD EPYC).", "r²SCAN+rVV10 relaxation of a slab (108 atoms): 441 s on 60 vCPUs (AMD EPYC).", "r²SCAN+rVV10 relaxation of a slab, 4 runs (48 to 60 atoms): 89 to 729 s each on 16 vCPUs (AMD EPYC).", "r²SCAN+rVV10 levels of a slab (108 atoms): 85 s on 60 vCPUs (AMD EPYC)."]}